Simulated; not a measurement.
{"material": "perovskite BaZrO₃ with 2 In for Zr and 1 O vacancy in 8 formula units, in the lowest arrangement found, stress-free", "wanted": "its permittivity, soft modes and gap, as a capacitor's dielectric", "series": ["perovskite BaMO₃ with 2 In for M and 1 O vacancy in 8 formula units, in the lowest arrangement found, stress-free: M changes", "perovskite BaZrO₃ with 2 M for Zr and 1 O vacancy in 8 formula units, in the lowest arrangement found, stress-free: M changes", "perovskite AZrO₃ with 2 In for Zr and 1 O vacancy in 8 formula units, in the lowest arrangement found, stress-free: A changes"], "method": "Plane-wave PAW DFT in VASP 6.6.1 (a patched build, r10), at 0 K and without spin, in a neutral periodic cell, Ba₈Zr₆In₂O₂₃. It has a cutoff of 600 eV, mostly the GW potentials, a correction for Pulay stress, and 8 k-points, moved a quarter of a step off Γ. The learned potential PET-MAD relaxed all 11 distinct arrangements of the added and missing atoms. It then searched for distortions from 188 shaken starts, and PBEsol relaxed its lowest 3 minima and went on from the lowest. The arrangements had two searches, of which the second and longer favoured symmetric ones, and replaced the first only if PBEsol put it 3 meV per formula unit lower. As the cell repeats, its added In atoms form endless rows of sites under 4 Å apart. Each functional relaxed the atoms and the lattice itself, and went on downhill wherever a vibration at Γ was unstable, alone or with a strain, whose stiffness was taken from the learned potential. So only distortions with this cell's period were tried. Force constants are by central differences: along all 114 directions in PBEsol, and along the soft and polar ones (23 in r²SCAN+rVV10 and 20 in the LDA) in the others, with PBEsol's between the rest. Optical permittivities and Born charges are by perturbation theory, which VASP doesn't have for meta-GGAs. So each permittivity that is labelled r²SCAN+rVV10 has that functional's structure and forces, but PBEsol's optical part and Born charges on that structure. For fields of 1 MV/cm, the atoms are relaxed at fixed strain under the field's forces on their zero-field Born charges, with the symmetry that the field leaves. Gaps are on a finer mesh through Γ. A hybrid's is for the r²SCAN+rVV10 structure, as PBEsol's gap there plus the hybrid's change from it on a coarse mesh. The dielectric-dependent hybrid is PBE0 with its share of exact exchange set to 1 over PBEsol's mean optical permittivity there.", "definitions": "Permittivities are relative and at fixed strain, for one domain with classical ions at 0 K, and have no part from moving walls, hopping defects or carriers. a, b and c are the conventional axes of the ideal perovskite structure, as this cell deforms them. Where it shears them, values along a, b and c are along the three perpendicular directions that lie nearest to them. A mean is a third of the trace. A numerical range is for every force constant being 0.1 eV/Å² stiffer or softer, and a permittivity is given as over a value where a direction that carries a dipole is too flat to resolve. The permittivity between two fields is the change in electric displacement over the change in field, each applied to the relaxed cell. An axis's soft mode is the lowest transverse vibration that gives at least a tenth of the ions' permittivity along it, or else the one that gives most. Where several give about a tenth, a slight change in the forces can change which that is. A negative frequency is an imaginary one. A polar distortion is one that allows a polarisation which the ions on their ideal sites wouldn't, and may be only a dopant's off-centring. Shifts are from the nearest ideal sites, less the anions' mean shift. Their polarisation has no part from the electrons, and includes that of the atoms that move around a dopant or vacancy, which isn't ferroelectricity. Space groups hold within 0.012 Å, and coordinations are Hoppe's effective ones. A cell's framework is the bonds of the cations on Zr's sites, up to 1.3 times each one's mean length. The cell counts as its phase while it keeps most of the ideal framework's bonds, gains few others, and keeps roughly its shape, so it may be tilted, distorted, or rebuilt around a dopant.", "known_errors": ["Against measurements, where the first method is judged by marks that were set beforehand. In these checks alone, a cell with any polar distortion counts as having a 1/ε of 0, since none of the measured crystals is ferroelectric.", "1/ε of zirconates, hafnates, scandates and like perovskites at room temperature, in r²SCAN+rVV10, PBEsol and the LDA: 22 values are off by a mean 10%, 13% and 11%, or with signs −2.5%, −8% and −2.3% (mark 20%). That passes.", "1/ε between undoped oxides or their axes, in r²SCAN+rVV10, PBEsol and the LDA: 20 changes are off by 23%, 24% and 26% of their mean size (mark 50%); the sign is right in 20, 20 and 20 of 20 (mark 80%). That passes. Scored again afterwards, with each polar cell's own permittivity: 20 changes are off by 24%, 26% and 26% of their mean size; the sign is right in 20, 19 and 20 of 20.", "1/ε with doping or alloying, in rutile, perovskites and MgO, where Al in rutile has only a sign, in r²SCAN+rVV10, PBEsol and the LDA: 7 changes are off by 132%, 122% and 136% of their mean size (mark 50%); the sign is right in 8, 5 and 7 of 10 (mark 80%). That misses. Scored again afterwards, with each polar cell's own permittivity: 7 changes are off by 62%, 72% and 63% of their mean size; the sign is right in 8, 6 and 7 of 10.", "The permittivity in a field has no check against measurements for such oxides.", "Undoped oxides' soft modes at room temperature, in r²SCAN+rVV10, PBEsol and the LDA: 11 values are off by a mean 17%, 27% and 15%, or with signs −14%, −27% and −9% (mark 15%). That misses.", "Undoped oxides' lattice constants at room temperature, in r²SCAN+rVV10, PBEsol and the LDA: 12 values are off by a mean 0.2%, 0.3% and 1.2%, or with signs −0.2%, −0.3% and −1.2% (mark 0.5%). That passes.", "Undoped oxides' optical permittivity, which for the first method is PBEsol's on its structure, in r²SCAN+rVV10, PBEsol and the LDA: 7 values are off by a mean 15%, 16% and 15%, or with signs 15%, 16% and 15% (mark 10%). That misses.", "Undoped oxides' gaps, mostly optical ones, in HSE06, the dielectric-dependent hybrid, r²SCAN+rVV10, PBEsol and the LDA: 18 values are off by a mean 8%, 6%, 29%, 42% and 40%, or with signs −2.6%, 3.0%, −29%, −42% and −40% (mark 10%); 11 changes are off by 38%, 20%, 38%, 48% and 43% of their mean size (mark 50%); the sign is right in 10, 11, 10, 9 and 10 of 11 (mark 80%). That passes.", "A ferroelectric cell's permittivity is that of one frozen domain. So a dopant or strain that makes it more polar can lower it here, and yet raise it at room temperature, by bringing the Curie point nearer. No such permittivity has a check against measurements.", "A finer k-mesh moved a soft mode's force constant by up to 0.1 eV/Å² in rutile, anatase and SrTiO₃, which is about 3% of a permittivity of 100, and 30% of one of 1,000. Equivalent axes can differ by as much. Four cases were repeated whole on finer meshes, which moved their gaps by under 1%.", "In the first 63 repeats in Quantum ESPRESSO, with other potentials, PBEsol's 1/ε differed by a median 3%. Soft crystals differed more: KTaO₃'s permittivity was about 330 here and 2,500 there, and BaO's 109 and 75.", "A doped cell is one arrangement, and not an average over them. So the arrangement, and the cell's shape, can decide the sign of a change, and of a trend with the share.", "The learned potential slightly favours polar forms. Of the first 135 cells that were searched again from another seed, two ended lower, by 1 and 4 meV per formula unit. "], "doubts": ["Some of these results are doubtful; see the notes after them."], "static_permittivity_along_a_b_c": {"r²SCAN+rVV10": [41.1, 45.7, 36.5]}, "mean_static_permittivity": {"r²SCAN+rVV10": 41.1}, "soft_mode_along_a_b_c_per_cm": {"r²SCAN+rVV10": [101, 20, 117]}, "its_share_of_the_ions'_permittivity": {"r²SCAN+rVV10": [0.37, 0.29, 0.23]}, "gap_eV": {"r²SCAN+rVV10": 2.57, "HSE06": 3.6, "dielectric-dependent hybrid": 3.96}, "dielectric-dependent_hybrid's_share_of_exact_exchange": 0.206, "space_group": {"r²SCAN+rVV10": "Pmm2, with a polar distortion", "PBEsol": "Pmm2, with a polar distortion", "LDA": "Pmm2, with a polar distortion"}, "a_b_c_A": {"r²SCAN+rVV10": [4.199, 4.192, 4.188]}, "angles_deg": {"r²SCAN+rVV10": [90.0, 90.0, 90.0]}, "volume_per_formula_unit_A3": {"r²SCAN+rVV10": 73.71}, "mean_polar_shift_of_Zr_along_a_b_c_A": {"r²SCAN+rVV10": [0.0, 0.0, 0.01]}, "polarisation_of_the_ions'_shifts_by_formal_charges_uC_per_cm2": {"r²SCAN+rVV10": 1.0}, "mean_angle_at_the_anions_that_join_octahedra_deg": {"r²SCAN+rVV10": 173.6}, "what_explains_them_in_r²SCAN+rVV10": {"by_element": {"Ba": {"mean_bond_A": 2.952, "shortest_bond_A": 2.824, "coordination": 11.3, "largest_shift_A": 0.07}, "Zr": {"mean_bond_A": 2.096, "shortest_bond_A": 2.074, "coordination": 6.0, "largest_shift_A": 0.03}, "In": {"mean_bond_A": 2.097, "shortest_bond_A": 2.032, "coordination": 5.0, "largest_shift_A": 0.07}, "O": {"largest_shift_A": 0.25}}, "framework's_bonds": {"ideal": 46, "lost": 0, "new": 0}, "cations_on_the_sites_beside_each_anion_vacancy": ["In In"], "valence_edge": {"over_the_mean_potential_at_the_oxygen_cores_eV": 121.86, "elements'_shares": {"O": 0.9, "In": 0.08}}, "conduction_edge": {"over_the_mean_potential_at_the_oxygen_cores_eV": 124.44, "elements'_shares": {"In": 0.4, "O": 0.38, "Ba": 0.08}}}, "changes": {"from": "perovskite BaZrO₃, stress-free", "1000 over the mean static permittivity": {"r²SCAN+rVV10": 3.8, "methods_agree_on_the_sign": "yes"}, "the permittivity between fields of ±1 MV/cm along the most polarisable axis": {"r²SCAN+rVV10": -7.6, "methods_agree_on_the_sign": "yes"}, "the gap, in eV": {"r²SCAN+rVV10": -1.17, "HSE06": -1.15, "dielectric-dependent hybrid": -1.11, "methods_agree_on_the_sign": "yes"}}, "r²SCAN+rVV10_structure": {"cell_A": [[8.397, 0.0, 0.0], [0.0, 8.384, 0.0], [0.0, 0.0, 8.376]], "fractional_positions": {"Ba": "0.0000 0.0020 0.9991; 0.0000 0.0011 0.5018; 0.0000 0.4980 0.9991; 0.0000 0.4989 0.5018; 0.5000 0.9952 0.0060; 0.5000 0.9951 0.4963; 0.5000 0.5048 0.0060; 0.5000 0.5049 0.4963", "Zr": "0.2532 0.2500 0.2512; 0.2472 0.7500 0.2505; 0.2534 0.7500 0.7506; 0.7468 0.2500 0.2512; 0.7528 0.7500 0.2505; 0.7466 0.7500 0.7506", "In": "0.2415 0.2500 0.7493; 0.7585 0.2500 0.7493", "O": "0.2591 0.2500 0.0015; 0.0000 0.2500 0.2597; 0.2469 0.9995 0.2510; 0.2802 0.2500 0.4994; 0.0000 0.2500 0.7344; 0.2702 0.9990 0.7515; 0.2588 0.7500 0.0009; 0.0000 0.7500 0.2365; 0.2469 0.5005 0.2510; 0.2357 0.7500 0.4999; 0.0000 0.7500 0.7609; 0.2702 0.5010 0.7515; 0.7409 0.2500 0.0015; 0.5000 0.2500 0.2397; 0.7531 0.9995 0.2510; 0.7198 0.2500 0.4994; 0.7298 0.9990 0.7515; 0.7412 0.7500 0.0009; 0.5000 0.7500 0.2585; 0.7531 0.5005 0.2510; 0.7643 0.7500 0.4999; 0.5000 0.7500 0.7374; 0.7298 0.5010 0.7515"}}, "notes_on_the_results": {"doubts": ["In r²SCAN+rVV10, PBEsol and the LDA the cell is polar, so its permittivity may be a frozen ferroelectric's, and far from that at room temperature.", "In r²SCAN+rVV10 a vibration is so flat that the space group, and the directions of any tilts or polarisation, aren't settled."]}, "run_times": ["a search with the learned potential PET-MAD (39 atoms): 178 s on 16 vCPUs (Intel Xeon).", "a search with the learned potential PET-MAD (39 atoms): 260 s on 32 vCPUs (Intel Xeon).", "PBEsol relaxation in VASP, 4 runs (39 atoms): 635 to 917 s each on 32 vCPUs (AMD EPYC, Intel Xeon).", "PBEsol forces on displaced atoms in VASP, 5 runs (39 atoms): 1,239 to 2,069 s each on 32 vCPUs (AMD EPYC, Intel Xeon).", "r²SCAN+rVV10 relaxation in VASP, 2 runs (39 atoms): 2,034 to 2,696 s each on 32 vCPUs (AMD EPYC).", "PBEsol permittivity and Born charges by perturbation theory in VASP, 2 runs (39 atoms): 2,627 to 4,200 s each on 32 vCPUs (AMD EPYC, Intel Xeon).", "r²SCAN+rVV10 forces on displaced atoms in VASP, 7 runs (39 atoms): 1,237 to 1,508 s each on 32 vCPUs (AMD EPYC, Intel Xeon).", "r²SCAN+rVV10 relaxation under constant forces in VASP (39 atoms): 1,396 s on 32 vCPUs (Intel Xeon).", "r²SCAN+rVV10 levels on a fine mesh in VASP (39 atoms): 1,694 s on 32 vCPUs (Intel Xeon).", "PBEsol relaxation under constant forces in VASP (39 atoms): 287 s on 32 vCPUs (Intel Xeon).", "PBEsol levels on a fine mesh in VASP, 2 runs (39 atoms): 641 to 1,361 s each on 32 vCPUs (Intel Xeon).", "LDA relaxation in VASP (39 atoms): 699 s on 32 vCPUs (AMD EPYC).", "LDA forces on displaced atoms in VASP (39 atoms): 2,260 s on 32 vCPUs (AMD EPYC).", "LDA permittivity and Born charges by perturbation theory in VASP (39 atoms): 6,200 s on 32 vCPUs (AMD EPYC).", "LDA relaxation under constant forces in VASP (39 atoms): 310 s on 32 vCPUs (Intel Xeon).", "LDA levels on a fine mesh in VASP (39 atoms): 606 s on 32 vCPUs (Intel Xeon).", "HSE06 single point in VASP (39 atoms): 1,087 s on 32 vCPUs (Intel Xeon).", "dielectric-dependent hybrid single point in VASP (39 atoms): 822 s on 32 vCPUs (AMD EPYC)."]}